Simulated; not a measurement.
{"formula": "GaTe", "space_group": "C2/m", "property": "a calculation that gave no result", "of": "relaxed structure and ground state", "method": {"name": "HSE06", "program": "VASP 6.6.1", "in_general": "The crystal is relaxed with density functional theory in VASP, a plane-wave PAW code, using HSE06, a hybrid functional with a quarter of exact exchange at short range, with spin. DFT starts from a learned potential's guess (PET-MAD or PET-OMat) where that lies near the starting structure, and from the starting structure too where the guess goes far. A few collinear magnetic orders are tried wherever a moment survives, and the relaxation keeps the starting symmetry unless such an order lowers it. All this is at 0 K, for perfectly ordered crystals, without zero-point energy, spin–orbit coupling, a Hubbard U or long-range dispersion forces. VASP gives the energies, forces and stresses, and our own optimiser moves the atoms and the cell, with the stress corrected for the finite cutoff."}, "notes": ["Its times may leave out other runs that it had begun."], "structure": {"relaxed_in": null, "starting_structure": "a measured one from the Crystallography Open Database", "before_relaxation": {"space_group": "C2/m", "cell": {"a": 17.404, "b": 4.077, "c": 10.458, "beta": 104.44}, "sites": [["Ga", "4i", 0.0632, 0, 0.0827], ["Ga", "4i", 0.2589, 0, 0.6994], ["Ga", "4i", 0.3626, 0, 0.5809], ["Te", "4i", 0.0403, 0, 0.3274], ["Te", "4i", 0.3417, 0, 0.3223], ["Te", "4i", 0.3434, 0, 0.9487]]}}, "notes_on_the_results": {"notes": ["The structure did not settle into a minimum in HSE06."]}, "run_times": {"this_calculation": ["VASP, r²SCAN single point, 2 runs (12 atoms, 15 k-points, spin-polarised, light settings): 7.7 to 8.9 min each on 4 vCPUs (AMD EPYC).", "The learned potential PET-OMat, finite-difference Hessian to precondition DFT's relaxation, 7 runs (12 atoms): 9 to 15 s each on 4 vCPUs, summing to 74 s.", "VASP, r²SCAN relaxation, 4 runs (12 atoms): from 3.7 min (10 k-points, 5 steps) to 20 min (10 k-points, 14 steps) on 16 vCPUs (AMD EPYC), summing to 46 min.", "VASP, HSE06 relaxation, 3 runs (12 atoms): from 22 min (3 k-points, 17 steps) to 87 min (9 k-points, 16 steps) on 16 vCPUs (AMD EPYC), summing to 2.3 h.", "Together these used 50 vCPU-hours."]}}